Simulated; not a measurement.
{"formula": "LaYZn2As2O2", "space_group": "P4mm", "property": "point defect", "of": {"defect": "Zr on La's site"}, "method": {"name": "r²SCAN supercell at one k-point, searched from several starting structures in PBEsol, relaxed in VASP, given its energies by single points in our DFT code, corrected for its size, and set against HSE06's band edges", "program": "VASP 6.6.1 for the supercells' structures, with our DFT code for their energies, our DFT code for the band edges and the permittivity, and pydefect 0.10.1 for the correction", "known_error": "Twenty donors' levels were 0.15 eV from measured ones on average, but the seven deeper than 0.1 eV were 0.4 off and the worst 1.4; formation energies were 0.5 eV off for Schottky and Frenkel pairs, nearly all in halides, and a like calculation of neutral oxygen vacancies was 0.8 eV off. Those tests were made without one rule that is used here: a carrier that lies mostly on two atoms is counted as deep, however far they are from the defect. All those tests but the oxygen vacancies' had VASP's energies for the supercells, and not our DFT code's. The cells weren't relaxed again in our DFT code, which would usually change the energies only slightly. A capture's relaxation and emission peak are more sensitive to that."}, "notes": ["Charges from +1 to −1 were calculated, in a supercell of 64 atoms whose images lie 11.4 Å apart. There, at one mean-value k-point, away from Γ, VASP relaxed seven defect structures with PBEsol, and then, with r²SCAN, the best at each charge that the defect held. A relaxation stops, often at its first step in the second functional, once it is predicted to gain under 4 meV more in the first or 8 meV in the second, and that gain is counted. One that runs out of steps may have up to 50 meV left. The size correction (after Kumagai and Oba) uses a static permittivity of 19 to 28 by axis.", "Only the nearest neighbours are listed, so longer bonds may be left out.", "The remaining notes are on the crystal's structure and ground state.", "The gap in r²SCAN is typically 20 to 30% too narrow, by our tests."], "structure": {"cell": {"a": 4.014, "c": 9.005}, "sites": [["La", "1a", 0, 0, 0], ["Y", "1b", 0.5, 0.5, 0.2555], ["Zn", "2c", 0.5, 0, 0.6294], ["As", "1a", 0, 0, 0.456], ["As", "1b", 0.5, 0.5, 0.8042], ["O", "2c", 0.5, 0, 0.1415]], "relaxed_in": "r²SCAN", "starting_structure": "a calculated one from the Open Quantum Materials Database"}, "values": {"host_band_gap_eV": 1.57, "stable_charges": [1, 0], "further_charges_may_be_stable": true, "transition_levels": [{"charges": "+1/0", "above_valence_band_eV": 1.34, "below_conduction_band_eV": 0.23}], "formation_energy_with_fermi_level_at_valence_band_top_eV": {"+1": -0.15, "0": 1.19}, "formation_energy_with_fermi_level_in_mid_gap_eV": 0.63, "growth_for_these_energies": {"favours_the_defect": "most", "chemical_potentials_from_elements_at_0_K_eV": {"Zr": -2.31, "La": -3.25}, "in_equilibrium_with": ["the phases into which the crystal would decompose, in its place", "solid LaZnAsO from the Materials Project", "solid YZnAsO from the Materials Project", "solid YAs from the Materials Project", "solid LaZn₁₃ from the Materials Project", "solid LaZn₃As₃ from the Materials Project", "solid Y₂Zr₄O₁₁ from our own calculations"]}, "unpaired_electrons": {"+1": 0, "0": 1}, "capture_of_a_carrier": {"charge_before": 0, "captures": "hole", "zero_phonon_line_eV": 1.34, "relaxation_energy_eV": 0.31, "mean_phonon_energy_meV": 51, "huang_rhys_factor": null, "classical_barrier_to_nonradiative_capture_eV": null, "emission_peak_if_radiative_eV": 1.03, "emission_width_at_300_K_eV": 0.34}}, "ground_state": {"method": "r²SCAN", "program": "our DFT code", "energy_above_hull_meV_per_atom": 10, "magnetic_order": "none"}, "notes_on_the_results": {"notes": ["Aligned by the mean electrostatic potential, HSE06's valence-band top lies 0.22 eV below r²SCAN's, and its conduction-band bottom 0.21 eV above r²SCAN's, whose gap is 1.14 eV with the supercell's settings. Unless it is said below, a deep level stays put while those edges move, so its depth changes by that edge's shift.", "The formation energies and levels are from single points in our DFT code with r²SCAN, at the same k-point, on the structures that VASP relaxed: the perfect cell's and the defect's at charges of +1 and 0. The elements' energies are our DFT code's too, as the chemical potentials are. The structures, the spins, the orbitals that decide which states count and the relaxation that follows a capture are VASP's. So are r²SCAN's own gap and band edges above.", "At a charge of +1, it has 4 O at 2.06 Å and 3 As at 3.48 to 3.53 Å, where La had 4 O at 2.38 Å and 4 As at 3.34 Å (of which 1 As is now 3.55 Å away), and lies 0.4 Å off the site. At a charge of 0, with one unpaired electron and 71% of the atoms' spin on one Zr, it has 4 O at 2.08 Å, where La had 4 O at 2.38 Å and 4 As at 3.34 Å (of which 4 As are now 3.61 to 3.65 Å away), and lies 0.5 Å off the site.", "These energies put the crystal 10 meV per atom above its competing phases of other formulas, which is within the functional's error, so it is taken as level with them, which narrows the chemical potentials' range or fixes them.", "At a charge of 0 the defect can capture a hole from the valence-band top, which frees 1.34 eV. The atoms then move, and give 0.31 eV to phonons, so the emission peaks at 1.03 eV. Of that relaxation, 0.13 eV is the correction for the cell's size, mostly for the ions' polarisation beyond it. The motion and its forces are only those within the cell. By the forces that set off that motion, the phonons' mean energy is 51 meV. That makes the band 0.30 eV wide at half its height in the cold, and 0.34 eV at 300 K. The classical barrier to capture and the Huang–Rhys factor are too sensitive to the small forces that were left on the initial structure to be given. Any error in HSE06's gap passes into these energies. Stiff modes rule the phonons' mean energy, so a Huang–Rhys factor made from it would be a lower bound. This isn't the light of a transition within Zr's own d or f shells, which wasn't calculated. In our tests in GaN, this method's emission peaks were 0.15 to 0.9 eV too low.", "Where Zr has a partly filled d or f shell, its levels are less sure, since r²SCAN misplaces such a shell. For the charge of 0, one electron has 62% of its orbital on two atoms, led by the defect's own Zr. So it is counted as deep, and isn't moved with the conduction-band bottom. Its level is fairly near that band, though, and it may really follow part of that move. At a charge of −1 the extra electrons spread widely from each of the search's usual starting structures that settled in PBEsol, whose conduction band lies too low. So two distorted starting structures were relaxed again at a k-point where that band lies 0.29 eV higher. None gave a settled structure with those electrons localised in the gap. A DX centre isn't ruled out.", "O₂ is taken as no richer than at 1000 K and 1 bar, and all else is at 0 K. With the Fermi level less than 0.15 eV above the valence-band top its energy is below zero, so it would form until it had pushed the Fermi level back."]}, "run_times": {"this_property": ["Our DFT code, r²SCAN single point (8 atoms, 64 k-points): 22 s on 4 vCPUs (Intel Xeon).", "Our DFT code, HSE06 single point with band energies (8 atoms, 147 k-points, bands at 1 k-point): 1.8 min on 16 vCPUs (Intel Xeon).", "Our DFT code, r²SCAN single point with band energies (8 atoms, 128 k-points, bands at 4 k-points): 14 s on 4 vCPUs (Intel Xeon).", "Our DFT code, r²SCAN DFPT Γ-point phonons, permittivity and Born charges with their ground state (8 atoms, 144 k-points, 486-point k-mesh for the density and further k-points of its own for the field's response): 90 s on 16 vCPUs (Intel Xeon).", "pydefect, finite-size charge corrections, 9 runs: 1 to 3 s each on 4 vCPUs, summing to 24 s.", "Our DFT code, r²SCAN single point, 3 runs (64 atoms, 1 k-point): from 32 s (charged cell) to 86 s (spin-polarised) on 4 vCPUs (Intel Xeon), summing to 2.7 min.", "Its runs, timed or not, include those on the perfect crystal, and any on an element, but not those behind its hull of competing phases."]}}